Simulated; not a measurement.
{"formula": "Ca2Bi", "space_group": "I4/mmm", "property": "orbital make-up of the electronic states", "method": {"name": "r²SCAN+rVV10, with Löwdin's projections of the states", "program": "our DFT code", "known_error": "In our tests on 61 crystals, our DFT code and VASP agreed within 0.05 eV on a centre and 1 point on a share nine times in ten, but another choice of orbitals often changes a share by 10 to 60% of itself, and typically moves a centre by 0.1 eV, or by 0.3 for an early metal's d and 0.7 for a metal's p."}, "notes": ["Our DFT code projects the states on free atoms' orbitals, made orthogonal by Löwdin's method, and our own script averages over energy, so counts and shares are approximate.", "A shell's centre is the mean energy of the middle 80% of its filled states, over all its element's atoms, and its marks are the means around their 10% and 90% points. Its count includes its share of the bonds, so a formally empty shell has one too.", "Energies are from the valence-band top, and states are counted down to −17 eV. A shell may have gaps between its marks, so its centre is a mean and needn't be a level. Weight in a distant band can pull a mark far out, and the centre too.", "The shares of the highest filled and the lowest empty state are means over any states that are degenerate with them. Those within 0.3 eV can differ, since a flatter band nearby can outweigh that state.", "The empty d shell of Ca is projected on for the shares, and not for the counts.", "The d shell of Ca is wide enough to take in part of the neighbours' states, so its weight in the filled states can be too high.", "These states are calculated without spin–orbit coupling, which would split Bi 6p.", "The remaining notes are on the crystal's structure and ground state.", "The ground state's two gaps alone don't show whether spin–orbit coupling has inverted the bands.", "Without spin–orbit coupling, the gap in r²SCAN+rVV10 of a compound of Pb, Bi or Po can be far wider than the real one, as it is in PbTe and Bi₂Te₃."], "caution": "Some of these results are doubtful; see the notes after them.", "values": {"filled_shells": {"Bi 6s": {"electrons_per_atom": 1.8, "centre_eV": -10.69, "lower_mark_eV": -10.9, "upper_mark_eV": -9.7}, "Bi 6p": {"electrons_per_atom": 5.0, "centre_eV": -2.15, "lower_mark_eV": -3.3, "upper_mark_eV": -1.2}}, "shares_within_0.3_eV_of_the_valence_band_top_percent": {"Ca 3d": 53, "Bi 6p": 9, "the rest": 38}, "shares_within_0.3_eV_of_the_conduction_band_bottom_percent": {"Ca 3d": 76, "Bi 6p": 4, "Bi 6s": 1, "the rest": 19}, "shares_of_the_highest_filled_state_percent": {"Ca 3d": 46, "Bi 6p": 9, "the rest": 45}, "shares_of_the_lowest_empty_state_percent": {"Ca 3d": 74, "Bi 6p": 3, "the rest": 22}}, "structure": {"cell": {"a": 4.813, "c": 16.887}, "sites": [["Ca", "4c", 0, 0.5, 0], ["Ca", "4e", 0, 0, 0.174], ["Bi", "4e", 0, 0, 0.3635]], "relaxed_in": "r²SCAN+rVV10", "starting_structure": "a calculated one from the Materials Project"}, "ground_state": {"method": "r²SCAN+rVV10", "program": "our DFT code", "energy_above_hull_meV_per_atom": 0, "magnetic_order": "none"}, "notes_on_the_results": {"notes": ["The rest of the states lies in shells that aren't named, such as most elements' outer s, or in no orbital, as between the atoms. At the highest filled state it is so large that the named shells are a poor description. Most metals' empty p shells aren't projected on, so their neighbours' counts and shares take in part of that weight."]}, "run_times": {"this_property": ["Our DFT code, r²SCAN+rVV10 single point with density of states, 2 runs (6 atoms, 7×7×7 k-mesh, 12×12×12 k-mesh for the density of states): 9 to 19 s each on 16 vCPUs.", "Of these, the runs added for the analysis of the shells used 5.1 vCPU-minutes.", "Of these, the runs added for the analysis of the band edges used 2.4 vCPU-minutes."]}}